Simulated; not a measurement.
{"formula": "KAu2O4", "space_group": "I4_1/a", "property": "magnetic ground state among collinear orders", "method": {"name": "r²SCAN", "program": "dft", "known_error": "On oxides and halides that come out as metals without a U in our tests, it told rightly whether a magnet has a net moment or is an antiferromagnet in 25 of 44, and gave moments to 32 of 38 that have no magnetic order. Its competing phases and elements may have used any of our builds. Put on one zero, their energies agreed within 0.13 meV per atom in nine of ten, but about one magnetic run in fifty ended in another state."}, "notes": ["The moments are spins alone, and a site's is that within a sphere whose radius is about 0.4 of its atom's shortest bond.", "The values with spin–orbit coupling rest on a further run, with no atom moved and the spins started along c. All the others leave it out.", "Without a U, r²SCAN can turn an insulating oxide or halide with moments into a metal.", "r²SCAN can give a metal moments that are too large, or that the real one lacks, and can choose the wrong order."], "caution": "Some of these results are doubtful; see the notes after them.", "values": {"magnetic_order": "ferromagnetic", "kind_of_order_is_decided_in_this_method": false, "net_moment_μB_per_formula_unit": 1.0, "magnetisation_T": 0.11, "site_moments_μB": {"Au": 0.12, "O": 0.17}, "spin_polarisation_at_fermi_level_percent": -100, "whole_band_gap_of_the_insulating_spin_eV": 2.17, "with_spin_orbit": {"sizes_of_spin_moments_μB": {"O": 0.16}, "net_spin_moment_μB_per_formula_unit": 0.95}, "without_it_on_the_same_k_points": {"sizes_of_spin_moments_μB": {"O": 0.17}, "net_spin_moment_μB_per_formula_unit": 1.0}, "list_of_orders": [{"order": "parallel spins", "energy_meV_per_magnetic_atom": 0}, {"order": "spins opposed in half of the O–O pairs at 2.70 Å", "energy_meV_per_magnetic_atom": 3.8}, {"order": "spins opposed in all of the O–O pairs at 2.70 Å", "energy_meV_per_magnetic_atom": 6.0}, {"order": "no moments", "energy_meV_per_magnetic_atom": 47}]}, "structure": {"origin_choice": 2, "cell": {"a": 6.518, "c": 10.119}, "sites": [["K", "4a", 0, 0.25, 0.125], ["Au", "8d", 0, 0, 0.5], ["O", "16f", 0.147, 0.0056, 0.3298]], "relaxed_in": "r²SCAN", "starting_structure": "a calculated one from the Alexandria database"}, "ground_state": {"method": "r²SCAN", "program": "dft", "energy_above_hull_meV_per_atom": 0}, "notes_on_the_results": {"notes": ["By their coarse meshes of k-points, the list's energies can be several meV off.", "The polarisation is averaged over about 0.1 eV, and is negative since it favours the minority spin.", "The magnetic order is undecided, since the lowest states are too close to rank with confidence. One of them has opposed spins and no net moment, and the values are for another.", "This is the lowest state found from ten collinear starts. The list's distances and energies, per Au, are from rougher runs with fewer k-points, on the structure relaxed from parallel spins. With the full k-points, and relaxed only where that promised a gain, the best other state lies 2.7 meV per Au higher.", "It is a half-metal, with its gap in the majority spin."]}}